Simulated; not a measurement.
{"formula": "Ni8Al2Sn", "space_group": "C2/m", "property": "electric field gradients and quadrupole couplings", "method": {"name": "r²SCAN", "program": "our DFT code", "known_error": "In our tests on 74 crystals, 83 quadrupole couplings of various elements lay typically 10% from the measured ones, and within 25% four times in five, though small ones can be far off."}, "notes": ["The gradients are for atoms at rest. Vzz is the tensor's principal value of largest size. A coupling is the size of eQVzz/h, for the isotope's tabulated quadrupole moment Q (Stone, IAEA, INDC(NDS)-0833, 2021). A site's number counts its element's sites in the structure's order.", "Spin–orbit coupling is left out, which can move the gradients at and beside Sn. In our tests it moved some heavy elements' by next to nothing, and Bi's in Bi₂Se₃ by over half.", "The gradient at Ni1, Ni2, Ni3 and Ni4 is less sure than the known error says. In our repeats of gradients over 0.3 × 10²¹ V/m² that passed our other checks, our DFT code's and VASP's sizes differed by over a quarter at 17 of 48 sites of Ni and 12 of 44 of Ir, against 4% of all others."], "caution": "Some of these results are doubtful; see the notes after them.", "structure": {"cell": {"a": 12.804, "b": 3.667, "c": 5.701, "beta": 106.28}, "sites": [["Ni", "4i", 0.0944, 0, 0.4691], ["Ni", "4i", 0.183, 0, 0.9135], ["Ni", "4i", 0.3538, 0, 0.7975], ["Ni", "4i", 0.4573, 0, 0.2848], ["Al", "4i", 0.2778, 0, 0.3462], ["Sn", "2a", 0, 0, 0]], "relaxed_in": "r²SCAN", "starting_structure": "a calculated one from the Alexandria database"}, "values": {"sites": {"Ni1": {"Vzz_1e21_V_per_m2": 1.91, "asymmetry": 0.57, "isotope": "61Ni", "quadrupole_coupling_size_MHz": 7.49, "highest_NQR_line_MHz": 3.95}, "Ni2": {"Vzz_1e21_V_per_m2": 1.55, "asymmetry": 0.16, "isotope": "61Ni", "quadrupole_coupling_size_MHz": 6.08, "highest_NQR_line_MHz": 3.05}, "Ni3": {"Vzz_1e21_V_per_m2": -3.73, "asymmetry": 0.6, "isotope": "61Ni", "quadrupole_coupling_size_MHz": 14.6, "highest_NQR_line_MHz": 7.73}, "Ni4": {"Vzz_1e21_V_per_m2": 1.9, "asymmetry": 0.95, "isotope": "61Ni", "quadrupole_coupling_size_MHz": 7.43, "highest_NQR_line_MHz": 4.23}, "Al": {"Vzz_1e21_V_per_m2": -0.69, "asymmetry": 0.9, "Vzz_axis": "at 25° to its shortest bond (to Ni)", "isotope": "27Al", "quadrupole_coupling_size_MHz": 2.46, "highest_NQR_line_MHz": 0.662}, "Sn": {"Vzz_1e21_V_per_m2": -4.91, "asymmetry": 0.03}}}, "ground_state": {"method": "r²SCAN", "program": "our DFT code", "energy_above_hull_meV_per_atom": 82, "magnetic_order": "none"}, "notes_on_the_results": {"notes": ["By Löwdin's projections, Al's p orbital along the axis of Vzz holds 0.91 electrons, and the two across it 0.84 each on average. These counts move charge from anions to cations, so they compare only between sites with like neighbours, and to about 0.03 electron. In our tests an imbalance of under 0.2 electron followed the gradient poorly.", "At Ni1, Ni2, Ni3, Ni4 and Sn, a coarser mesh of k-points may change the gradient by up to a quarter, or by 0.04 × 10²¹ V/m² where it is small.", "Where the asymmetry is near 1, Vzz's sign and axis say little."]}, "run_times": {"this_property": ["Our DFT code, r²SCAN single point with electric field gradients, 2 runs (11 atoms): 30 s (800 k-points) and 42 s (1,617 k-points) on 16 vCPUs (Intel Xeon).", "Our DFT code, r²SCAN single point (11 atoms, 800 k-points): 55 s on 16 vCPUs (Intel Xeon).", "Together these used 34 vCPU-minutes."]}}